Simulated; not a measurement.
{"formula": "AgInTeSe", "space_group": "Cc", "property": "point defect", "of": {"defect": "In vacancy"}, "method": {"name": "HSE06 supercell at one k-point, with the atoms held where r²SCAN+rVV10 left them after a search in PBEsol, and corrected for its size", "program": "VASP 6.6.1, with our DFT code for the band gap and the permittivities, and pydefect 0.10.1 for the correction"}, "notes": ["The remaining notes are on the crystal's structure and ground state.", "r²SCAN+rVV10 puts Cu's and Ag's filled d levels too high, so such a compound's gap is typically 0.6 to 1.1 eV too narrow, and can close.", "With spin–orbit coupling a gap in r²SCAN+rVV10 is usually too narrow, so it needn't be nearer the real one than the gap without."], "caution": "Some of these results are doubtful; see the notes after them.", "structure": {"cell": {"a": 8.888, "b": 8.899, "c": 7.527, "beta": 125.23}, "sites": [["Ag", "4a", 0, 0.1396, 0], ["In", "4a", 0.0198, 0.383, 0.4984], ["Te", "4a", 0.135, 0.1214, 0.7482], ["Se", "4a", 0.1362, 0.3796, 0.2495]], "relaxed_in": "r²SCAN+rVV10", "starting_structure": "a calculated one from the Open Quantum Materials Database"}, "values": {"host_band_gap_eV": 0.92, "stable_charges": null, "transition_levels": [{"charges": "+2/+1", "above_valence_band_eV": 0.03, "below_conduction_band_eV": 0.89}, {"charges": "+1/-1", "above_valence_band_eV": null, "below_conduction_band_eV": null}, {"charges": "-1/-2", "above_valence_band_eV": null, "below_conduction_band_eV": null}]}, "ground_state": {"method": "r²SCAN+rVV10", "program": "our DFT code", "energy_above_hull_meV_per_atom": 7, "magnetic_order": "none"}, "notes_on_the_results": {"notes": ["Charges from +3 to −3 were calculated, in a supercell of 48 atoms whose images lie 11.7 Å apart. There, at one mean-value k-point, away from Γ, VASP relaxed 48 defect structures with PBEsol, and then, with r²SCAN+rVV10, the best at each charge that the defect held. A relaxation stops, often at its first step in the second functional, once it is predicted to gain under 4 meV more in the first or 8 meV in the second, and that gain is counted. One that runs out of steps may have up to 50 meV left. The size correction (after Kumagai and Oba) uses a static permittivity of 10.3 to 11.2 by axis, from our DFT code's perturbation theory with r²SCAN. That functional gives this crystal a direct gap of only 0.48 eV, so the permittivity is a rough one, from a coarse k-mesh that avoids the points of high symmetry.", "VASP then ran HSE06 on seven of the defect's structures and on the perfect cell, with the atoms held. Those are the states that were stable in r²SCAN or might become so, and the hybrid hasn't tested any other charge. The valence-band top is the perfect cell's highest level, moved by r²SCAN's step from its k-point to the true top, and the gap of 0.9 eV is HSE06's by our DFT code. These values leave out spin–orbit coupling, which narrows the ground state's gap by 0.10 eV.", "The study in r²SCAN has these doubts. At a charge of −1 the search missed a lower structure, that of the next charge, so its energy and levels aren't settled. That charge may be the lowest in mid-gap, so the energy there isn't settled. With the Fermi level at the conduction-band bottom, Ag on In's site and a distant vacancy of Ag together cost 0.8 eV less, so there this vacancy may turn into such a pair. The closed shell at a charge of −3 didn't come out stable, but may be, since in r²SCAN the size correction and the valence-band top's move to HSE06's come to over two thirds of its level's height. The hybrid ran only on its structures, so a level beside a charge of −1 isn't settled here either.", "As the Fermi level rises through the gap, the defect's charge seems to go from +2 to +1, then −1, then −2. (+2/+1) lies 0.03 eV above the valence-band top and 0.89 eV below the conduction-band bottom. (+1/−1) isn't settled, and came out 0.29 eV above the valence-band top and 0.64 eV below the conduction-band bottom. It takes more than one electron at once (negative U), and there the charge 0 lies 0.11 eV higher. (−1/−2) isn't settled, and came out 0.91 eV above the valence-band top and 0.01 eV below the conduction-band bottom.", "Counting from the valence-band top, the study from r²SCAN+rVV10's energies, in the same gap, has (+1/0) at 0.25 eV; (0/−1) at 0.27 eV; (−1/−2) at 0.50 eV. Not all of that study's levels are settled.", "At a charge of −2, with one unpaired electron and 34% of the atoms' spin on one Te, its 2 nearest Se (at first 2.61 Å away) move about 0.3 Å inwards, and its 2 nearest Te (at first 2.79 Å away) move about 0.4 Å inwards. At a charge of −1, one Te atom nearby moves 1.0 Å towards the site, and then has 1 Se at 2.65 Å, 1 Ag at 2.76 Å and 1 In at 2.86 Å. At a charge of +1, one Te atom nearby moves 2.0 Å towards the site, and then has 1 Se at 2.66 Å, 1 Te at 2.85 Å and 1 In at 3.10 Å. At a charge of +2, with one unpaired electron and 78% of the atoms' spin on two Te and two Se, one Te atom nearby moves 2.9 Å, into the empty site, and then has 2 Se at 2.72 Å and 1 Te at 2.83 Å.", "At a charge of +1 at least one starting structure didn't settle, or rearranged the whole cell, and is left out. At a charge of −1 or above, the vacancy's holes can bond the anions around it in many ways. So further starting structures brought those anions together, or moved one towards the empty site. The most promising new structures, if any, were also relaxed in r²SCAN+rVV10, and count where it finds them clearly lower. A still lower one isn't ruled out. That near the valence-band top, and at so high a charge, (+2/+1) may not lie in the gap at all, given the error of the correction for the cell's size. That near the conduction-band bottom, and at so high a charge, (−1/−2) may not lie in the gap at all, given the error of the correction for the cell's size.", "At a charge of +2 it has in effect become Te on In's site beside a vacancy of Te. No barrier to that change was calculated, so a plain vacancy may persist, with other levels. Only the nearest neighbours are listed, so longer bonds may be left out."], "on_the_method": {"known_error": "This sort of defect wasn't checked systematically, but donors' levels deeper than 0.1 eV were 0.3 eV from measured ones on average, and anion vacancies' 0.5 eV."}}, "run_times": {"this_property": ["Our DFT code, r²SCAN single point, 2 runs (8 atoms): 12 s (36 k-points) and 30 s (180 k-points) on 4 vCPUs (AMD EPYC).", "Our DFT code, r²SCAN single point with band energies (8 atoms, 100 k-points, bands at 146 k-points): 18 s on 16 vCPUs (AMD EPYC).", "Our DFT code, r²SCAN single point with band energies (8 atoms, 100 k-points, bands at 5 k-points): 19 s on 4 vCPUs (AMD EPYC).", "Our DFT code, HSE06 single point with band energies (8 atoms, 75 k-points, bands at 1 k-point): 2.7 min on 16 vCPUs (AMD EPYC).", "Our DFT code, HSE06 single point (8 atoms, 75 k-points): 2.3 min on 16 vCPUs (AMD EPYC).", "Our DFT code, r²SCAN single point with band energies (8 atoms, 75 k-points, bands at 4 k-points): 14 s on 4 vCPUs (AMD EPYC).", "Our DFT code, r²SCAN DFPT permittivity and Born charges with their ground state (8 atoms, 32 k-points): 2.3 min on 16 vCPUs (AMD EPYC).", "Our DFT code, r²SCAN DFPT Γ-point phonons with their ground state (8 atoms, 32 k-points): 12 min on 16 vCPUs (AMD EPYC).", "pydefect, finite-size charge corrections, 61 runs: 2 to 3 s each on 4 vCPUs (AMD EPYC), summing to 2.5 min.", "Its runs, timed or not, include those on the perfect crystal, and the semilocal search for the defect's structures."]}}